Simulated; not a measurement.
{"formula": "PbSe2", "space_group": "Pa-3", "property": "point defect", "of": {"defect": "P on Se's site"}, "method": {"name": "r²SCAN+rVV10 supercell at one k-point, searched from several starting structures in PBEsol, corrected for its size, and set against HSE06's band edges", "program": "VASP 6.6.1, with our DFT code for the band edges and the permittivity, and pydefect 0.10.1 for the correction", "known_error": "Twenty-four acceptors' levels were 0.26 eV from measured ones on average, and mostly too deep; formation energies were 0.5 eV off for Schottky and Frenkel pairs, nearly all in halides, and a like calculation of neutral oxygen vacancies was 0.8 eV off."}, "notes": ["Charges from +1 to −3 were calculated, in a supercell of 48 atoms whose images lie 12.4 Å apart. There, at one mean-value k-point, away from Γ, VASP relaxed 15 defect structures with PBEsol, and then, with r²SCAN+rVV10, the best at each charge that the defect held. A relaxation stops, often at its first step in the second functional, once it is predicted to gain under 4 meV more in the first or 8 meV in the second, and that gain is counted. One that runs out of steps may have up to 50 meV left. The size correction (after Kumagai and Oba) uses a static permittivity of 24.", "Only the nearest neighbours are listed, so longer bonds may be left out.", "The remaining notes are on the crystal's structure and ground state.", "The ground state's two gaps alone don't show whether spin–orbit coupling has inverted the bands.", "Without spin–orbit coupling, the gap in r²SCAN+rVV10 of a compound of Pb, Bi or Po can be far wider than the real one, as it is in PbTe and Bi₂Te₃.", "With spin–orbit coupling a gap in r²SCAN+rVV10 is usually too narrow, unless the bands are inverted, so it needn't be nearer the real one than the gap without."], "caution": "Some of these results are doubtful; see the notes after them.", "values": {"host_band_gap_eV": 0.92, "stable_charges": [-2, -3], "further_charges_may_be_stable": true, "transition_levels": [{"charges": "-2/-3", "above_valence_band_eV": null, "below_conduction_band_eV": null}], "formation_energy_with_fermi_level_at_valence_band_top_eV": {"-2": null, "-3": 1.59}, "formation_energy_with_fermi_level_in_mid_gap_eV": 0.21, "growth_for_these_energies": {"favours_the_defect": "most", "chemical_potentials_from_elements_at_0_K_eV": {"P": -0.73, "Se": 0.0}, "in_equilibrium_with": ["the phases into which the crystal would decompose, in its place", "elemental Se", "solid PbSe from the Materials Project", "solid Pb₂P₂Se₆ from the Materials Project"]}}, "structure": {"cell": {"a": 7.179}, "sites": [["Pb", "4a", 0, 0, 0], ["Se", "8c", 0.4048, 0.4048, 0.4048]], "relaxed_in": "r²SCAN+rVV10", "starting_structure": "a calculated one from the Open Quantum Materials Database"}, "ground_state": {"method": "r²SCAN+rVV10", "program": "our DFT code", "energy_above_hull_meV_per_atom": 67, "magnetic_order": "none"}, "repeats": [{"of": "the study of a defect", "report": ["Where the record gives no value, any figure that this repeat has for it isn't a value either.", "With r²SCAN+rVV10, our DFT code recomputed the charge states that are stable or nearly so, on VASP's structures, with its own PAW files and elemental energies. The conditions of growth, the permittivity and HSE06's shift of the band edges weren't recomputed. Our DFT code's orbitals weren't examined, so VASP's runs decide which states count, and which of them move with a band edge. VASP's values are in brackets. Counting from the valence-band top, it has (0/−1) not settled (not settled); (−1/−2) not settled (not settled); (−2/−3) not settled (not settled). The defect's formation energy in mid-gap is 0.21 eV (0.21 eV).", "The repeat doesn't remove any doubt that the notes give."], "run_times": {"this_calculation": ["Our DFT code, r²SCAN+rVV10 single point, 3 runs (48 atoms, 1 k-point): from 28 s (charged cell) to 35 s on 4 vCPUs (AMD EPYC), summing to 92 s.", "pydefect, finite-size charge corrections, 2 runs: 2 to 3 s each on 4 vCPUs (AMD EPYC).", "Our DFT code, r²SCAN+rVV10 single point with band energies, 2 runs (12 atoms, 54 k-points): 12 s (bands at 4 k-points) and 20 s (bands at 26 k-points) on 4 vCPUs (AMD EPYC).", "Together these used 8.6 vCPU-minutes."]}}], "notes_on_the_results": {"notes": ["Aligned by the mean electrostatic potential, HSE06's valence-band top lies 0.11 eV below r²SCAN+rVV10's, and its conduction-band bottom 0.26 eV above r²SCAN+rVV10's, whose gap is 0.54 eV with the supercell's settings. These values leave out spin–orbit coupling, which narrows the ground state's gap by 0.44 eV. Unless it is said below, a deep level stays put while those edges move, so its depth changes by that edge's shift.", "The level (−2/−3) isn't settled: at a charge of −2, not every starting structure settled in the search for a distortion that traps its hole. Whatever that state's energy, the charges −1 and −3 cross 0.05 eV above the valence-band top and 0.87 eV below the conduction-band bottom. It isn't known whether the defect can turn positive.", "At a charge of −1, it has 1 Se at 2.27 Å, where Se had 1 Se at 2.37 Å. At a charge of −3, it has 1 Se at 2.26 Å, where Se had 1 Se at 2.37 Å, and one Se atom has moved 0.8 Å towards the defect's site.", "These energies put the crystal 67 meV per atom above its competing phases of other formulas, so it is taken as level with them, which narrows the chemical potentials' range or fixes them.", "At a charge of −3 at least one starting structure didn't settle, or rearranged the whole cell, and is left out.", "These further numbers aren't settled. A state at a charge of −2 isn't counted, since a carrier might trap itself more deeply. If it is counted, then by r²SCAN+rVV10's own states, at −1, −2 and −3, (−2/−3) lies 0.16 eV inside the valence band. With a calculated band mass of 0.27 free-electron masses, a hydrogen-like model would bind the hole at a charge of 0 by under 0.01 eV.", "Whether a charge more positive than −2 is stable isn't known, since that turns on an energy that this method can't give.", "These numbers aren't settled, and are only for information. With the Fermi level at the valence-band top, the formation energy came out at 1.49 eV or less at a charge of 0, 1.50 eV at −1 and 1.54 eV or less at −2. A bound isn't a run's energy, but that of the next charge with a weakly bound carrier added.", "With the Fermi level less than 0.39 eV below the conduction-band bottom its energy is below zero, so it would form until it had pushed the Fermi level back. No growth is in equilibrium with so unstable a crystal. Its own atoms' chemical potentials are on average 0.07 eV higher than those that are used, and one element's may be many times that, which would shift the formation energies, but not the levels.", "The remaining notes are on the crystal's structure and ground state.", "Another structure of this formula, one from the Materials Project in space group I4/mcm, lies 37 meV per atom below the crystal."]}, "run_times": {"this_property": ["Our DFT code, r²SCAN single point, 2 runs (12 atoms): 8 s (32 k-points) and 10 s (108 k-points) on 4 vCPUs (AMD EPYC).", "Our DFT code, r²SCAN single point with band energies, 3 runs (12 atoms, 54 k-points): from 10 s (bands at 7 k-points) to 17 s (bands at 36 k-points) on 4 vCPUs (AMD EPYC), summing to 40 s.", "Our DFT code, HSE06 single point with band energies (12 atoms, 54 k-points, bands at 2 k-points): 82 s on 16 vCPUs (AMD EPYC).", "Our DFT code, r²SCAN single point with band energies (12 atoms, 54 k-points, bands at 4 k-points): 8 s on 4 vCPUs (AMD EPYC).", "Our DFT code, r²SCAN DFPT Γ-point phonons, permittivity and Born charges with their ground state (12 atoms, 54 k-points, 6×6×6 k-mesh for the density and further k-points of its own for the field's response): 64 s on 16 vCPUs (AMD EPYC).", "pydefect, finite-size charge corrections, 19 runs: 2 to 4 s each on 4 vCPUs, summing to 47 s.", "Its runs, timed or not, include those on the perfect crystal, and any on an element, but not those behind its hull of competing phases."]}}